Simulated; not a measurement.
{"formula": "AuOCl", "space_group": "R-3", "property": "band gap", "method": {"name": "HSE06, without phonons or spin–orbit coupling, but for the values that name the coupling", "program": "dft", "known_error": "In our tests on 150 semiconductors to which it gave 1 to 4 eV, HSE06 missed the measured gap by 0.3 eV on average, and was up to about 1 eV too narrow in ionic ones."}, "notes": ["HSE06's band edges were sought on its k-mesh, at points where the ground state's bands lie at or near their edges, and where its own levels pointed to a narrower gap. So a place that symmetry doesn't fix is usually taken from those bands, and is only rough.", "The change that spin–orbit coupling makes to the gap is from HSE06 made self-consistent with it.", "Coordinates of k are in the reciprocal axes of the conventional cell."], "values": {"band_gap_eV": 2.37, "gap_type": "indirect", "valence_top_at": "zone-boundary point k = (0.5, 0, 0.5)", "conduction_bottom_at": "near k = (0, 1, 0.06)", "least_direct_gap_eV": 2.49, "least_direct_gap_at": "near k = (0, 1, 0.06)", "band_gap_with_spin_orbit_eV": 2.41, "least_direct_gap_with_spin_orbit_eV": 2.5}, "structure": {"cell": {"a": 13.684, "c": 6.468}, "sites": [["Au", "18f", 0.0588, 0.4698, 0.1733], ["O", "18f", 0.0118, 0.5857, 0.1165], ["Cl", "18f", 0.0681, 0.1822, 0.8009]], "relaxed_in": "r²SCAN", "starting_structure": "a measured one from the Crystallography Open Database"}, "ground_state": {"method": "r²SCAN", "program": "dft", "energy_above_hull_meV_per_atom": 0, "band_gap_eV": 1.3, "band_gap_with_spin_orbit_eV": 1.31, "magnetic_order": "none"}, "run_times": {"this_property": ["HSE06 single point with band energies, 2 runs (18 atoms): 27 s (3×3×3 k-mesh, bands at 3 k-points) and 48 s (54 k-points, bands at 5 k-points) on 16 vCPUs (AMD EPYC).", "HSE06+SOC single point with band energies (18 atoms, 3×3×3 k-mesh, bands at 3 k-points): 3.3 min on 32 vCPUs (AMD EPYC).", "Together these used 2.1 vCPU-hours."]}}